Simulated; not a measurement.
{"formula": "SrFe3(PO4)3", "space_group": "Imma", "property": "electric field gradients and quadrupole couplings", "method": {"name": "r²SCAN+U (U = 2.5 eV on Fe)", "program": "dft", "known_error": "In our tests on 74 crystals, none a known magnet or with a U, 83 quadrupole couplings lay typically 10% from the measured ones, but small ones can be far off, and in four salts with nearly degenerate d orbitals Fe's Mössbauer splittings were mostly 1.6 to 3 times too large."}, "notes": ["The gradients are for atoms at rest. Vzz is the tensor's principal value of largest size. A coupling is the size of eQVzz/h, for the isotope's tabulated quadrupole moment Q (Stone, IAEA, INDC(NDS)-0833, 2021). A site's number counts its element's sites in the structure's order.", "The gradients are those of the magnetic state, whose order, uneven filling of the orbitals or slight distortion can give a site a gradient or an asymmetry that the structure's symmetry forbids. Where it makes a site's atoms differ, the largest is given. An NQR line leaves out the hyperfine field of that order, which would split it.", "The remaining notes are on the crystal's structure and ground state.", "In our tests on oxides, the gap in r²SCAN with a U missed measured ones by 0.5 eV on average, and was about as often too wide as too narrow.", "r²SCAN+U can choose the wrong magnetic order, or give one to a crystal that really has none."], "caution": "Some of these results are doubtful; see the notes after them.", "structure": {"cell": {"a": 10.484, "b": 13.47, "c": 6.542}, "sites": [["Sr", "4e", 0, 0.25, 0.4002], ["Fe", "4a", 0, 0, 0], ["Fe", "8g", 0.25, 0.6321, 0.25], ["P", "4e", 0, 0.25, 0.9052], ["P", "8g", 0.25, 0.0733, 0.25], ["O", "8h", 0, 0.1574, 0.0417], ["O", "8i", 0.1164, 0.25, 0.76], ["O", "16j", 0.1386, 0.0012, 0.796], ["O", "16j", 0.2103, 0.1363, 0.4329]], "relaxed_in": "r²SCAN+U (U = 2.5 eV on Fe)", "starting_structure": "a measured one from the Crystallography Open Database"}, "values": {"sites": {"Sr": {"Vzz_1e21_V_per_m2": 5.69, "asymmetry": 0.37, "isotope": "87Sr", "quadrupole_coupling_size_MHz": 42.0, "highest_NQR_line_MHz": 6.91}, "Fe1": {"Vzz_1e21_V_per_m2": 9.0, "asymmetry": 0.47}, "Fe2": {"Vzz_1e21_V_per_m2": 18.7, "asymmetry": 0.34}, "P1": {"Vzz_1e21_V_per_m2": -0.56, "asymmetry": 0.72}, "P2": {"Vzz_1e21_V_per_m2": -2.9, "asymmetry": 0.83}, "O1": {"Vzz_1e21_V_per_m2": 8.94, "asymmetry": 0.51, "Vzz_axis": "towards a neighbouring P", "isotope": "17O", "quadrupole_coupling_size_MHz": 5.53, "highest_NQR_line_MHz": 1.59}, "O2": {"Vzz_1e21_V_per_m2": 7.8, "asymmetry": 0.35, "Vzz_axis": "towards a neighbouring P", "isotope": "17O", "quadrupole_coupling_size_MHz": 4.83, "highest_NQR_line_MHz": 1.41}, "O3": {"Vzz_1e21_V_per_m2": 9.03, "asymmetry": 0.68, "Vzz_axis": "towards a neighbouring P", "isotope": "17O", "quadrupole_coupling_size_MHz": 5.59, "highest_NQR_line_MHz": 1.56}, "O4": {"Vzz_1e21_V_per_m2": 9.06, "asymmetry": 0.47, "Vzz_axis": "towards a neighbouring P", "isotope": "17O", "quadrupole_coupling_size_MHz": 5.61, "highest_NQR_line_MHz": 1.62}}}, "ground_state": {"method": "r²SCAN+U", "program": "dft", "energy_above_hull_meV_per_atom": 0, "magnetic_order": "antiferromagnetic"}, "notes_on_the_results": {"notes": ["By Löwdin's projections, O1's p orbital along the axis of Vzz holds 1.58 electrons, and the two across it 1.78 each on average; O3's p orbital along the axis of Vzz holds 1.58 electrons, and the two across it 1.80 each on average; O4's p orbital along the axis of Vzz holds 1.57 electrons, and the two across it 1.79 each on average. These counts move charge from anions to cations, so they compare only between sites with like neighbours, and to about 0.03 electron. In our tests such counts followed large changes of a gradient, but not always those of about 10%.", "Where the asymmetry is near 1, Vzz's sign and axis say little.", "The remaining notes are on the crystal's structure and ground state.", "The electrons with a U may settle in several states, and this is the lowest that a search found in this cell."]}, "run_times": {"this_property": ["r²SCAN+U single point with electric field gradients (76 atoms, 48 k-points, spin-polarised): 1.9 min on 16 vCPUs (AMD EPYC).", "r²SCAN+U single point (76 atoms, 48 k-points, spin-polarised): 3.1 min on 16 vCPUs (AMD EPYC).", "Together these used 80 vCPU-minutes."]}}